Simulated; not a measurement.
{"title": "Electromigration: the electrons' wind on dissolved Rh as it jumps into a vacancy of Nb", "method": "Plane-wave PAW DFT, at 570 eV with a Fermi–Dirac smearing of 0.1 eV and no spin–orbit coupling, in a cell of 64 sites at the cold lattice. r²SCAN relaxed this named jump's ends, from shaken starts, and its path, by a nudged elastic band of five images, and searched its start and top for lower electronic states. Other routes through the crystal weren't searched here. On a spline through that band, and with no further relaxation, 11 images (half of them by symmetry) gave self-consistent Hamiltonians on 5×5×5 k-points, which the program projected on s, p and d orbitals on 2×2×2. The highest energy is that of a parabola through the top three. The wind is from our own script, and not from that program. It sets each Hamiltonian into the infinite crystal, solves for the scattered waves at the Fermi level (broadened by 0.06 eV) to all orders, fills them as a current would with one relaxation time for all, and sums their work on the atom and its yielding neighbours. Between images it interpolates the Hamiltonians by a cubic, and takes more points of that wherever the force peaks. PBEsol, RPBE and LAK take the same path, scaled to each one's own volume of the crystal, and start from the same spin state. This is a jump in the bulk, whereas atoms in a thin line mostly move along its boundaries and faces. LAK's energies aren't given.", "our tests": "From cells of 64 sites to ones of 108 or 125, r²SCAN's K changed by 1 to 11% for the own atoms of Al, Cu and Mo, by 9 µΩ·cm (over half of a value near zero) for Rh's, and by 40% for Ni in NiAl. From about 100 sites to twice as many, it changed by 7% for that jump and by 4% for one of Al in CuAl2. Twice as many images changed it by 2% or less for Mn in Cu and Nb in Al3Nb, by 3 and 12 µΩ·cm (17% and nearly all, of values near zero) for Ir in IrAl and Rh in RhSi, and by 6 to 48% for Co in Cu, Rh, Ir, W and Co2Si, whose electronic state seems to switch on the way. A band of 11 images changed it by at most 5% in five crooked jumps, and twice the broadening raised Mo's by 11%. On unrelaxed jumps in PBEsol, a rough second route through the program's own linear response gave the force at the top within about 15% in Cu and Al and 35% in Mo. The single relaxation time is untested, and matters most where electrons and holes nearly cancel.", "lab check": "This method missed its lab check. Against 14 firmly measured effective charges times resistivities, nearly all in noble or simple metals, the main method had the wrong sign in 1 (sodium, whose cold cell distorted), and erred by a factor of 1.7 on average, with a wrong sign counted as tenfold. Against 14 less certain ones it had the wrong sign in 4, and the factor was 3.3. In transition metals its sign was wrong in 3 of 4. Most measurements include the direct force, and laboratories differ severalfold. We found none for Ru, Mo, Rh, Ir, W or a compound.", "host": {"formula": "Nb", "structure": "bcc", "space group": "Im-3m (229)", "a, b and c in r²SCAN, Å": [3.304, 3.304, 3.304]}, "jump": {"sites": "from the Nb site to another", "length, Å": 2.86, "in units of a, b and c": [0.5, 0.5, 0.5]}, "result": {"about": "K is the current's work over the whole jump, divided by the jump's length, the charge e and the current density. It's negative where the atom is pushed along the electrons' flow, towards the anode, and K over the metal's resistivity is the wind's part of this jump's effective charge Z*. The field's direct force isn't in it. An element's measured Z* combines all the jumps that carry it through the crystal, and a solute's also has the flow of vacancies around it.", "the wind's coefficient K, in µΩ·cm, for a current along the jump": {"r²SCAN": 80, "PBEsol": 71, "RPBE": 78, "LAK": 94}, "K with the Fermi level 0.05 eV lower and higher, in r²SCAN": [75, 85], "direction": "As calculated, with the current along the jump, the wind pushes it against the electrons' flow in each method, and their range is 28% of their mean. K's real sign may be the opposite, since this method often had the wrong sign against the few, uncertain measurements in transition metals.", "the size of its mean force at 10 MA/cm², in r²SCAN, eV/µm": 0.08, "the highest energy over the start, with no current, eV": {"r²SCAN": 1.3, "PBEsol": 1.29, "RPBE": 1.14}, "rates": {"about": "The common logarithm of (kT/h) exp(−E/kT), per second, for this jump once the vacancy is there, with the highest energy as E. The prefactor is assumed, so it may be a power of ten or two off. In our tests, larger cells changed such barriers by up to 7%, or by up to about 2.5 powers of ten at 105 °C.", "105 °C": {"r²SCAN": -4.4, "PBEsol": -4.3, "RPBE": -2.3}, "400 °C": {"r²SCAN": 3.4, "PBEsol": 3.5, "RPBE": 4.6}}}, "along the path, in r²SCAN": {"the atom's progress along the jump at each image, Å": [-0.07, 0.17, 0.45, 0.79, 1.12, 1.43, 1.74, 2.07, 2.41, 2.7, 2.93], "energy at each image, eV": [0.0, 0.16, 0.58, 1.08, 1.28, 1.3, 1.28, 1.08, 0.58, 0.16, 0.0], "K in each stretch between images, µΩ·cm": [-61, 9, 113, 137, 137, 137, 134, 114, 9, -61], "its nearest atoms in r²SCAN, Å": {"at the start": ["1 Nb at 2.76", "2 Nb at 2.81", "4 Nb at 2.82", "1 Nb at 3.23", "2 Nb at 3.24", "3 Nb at 3.27"], "at the top": ["1 Nb at 2.74", "5 Nb at 2.75"]}, "the whole defect's resistivity, µΩ·cm per at.%": {"by our script, with Ziman's formula, along the jump": {"at the start": 7.1, "at the middle image": 9.58}, "at the start, as a mean over directions": {"by that formula": 6.9, "by the program's own solver, in r²SCAN": 6.91}}}, "series": ["The electrons' wind on dissolved Rh in conductors for wiring", "The electrons' wind on atoms that jump 2.86 Å into a vacancy of Nb"], "structures, in r²SCAN": {"crystal": {"primitive vectors, Å": [[-1.6522, 1.6522, 1.6522], [1.6522, -1.6522, 1.6522], [1.6522, 1.6522, -1.6522]], "atoms, Å": ["Nb 0 0 0"], "supercell, in primitive vectors": [[4, 0, 0], [0, 4, 0], [0, 0, 4]]}, "the jump's two sites, Å": [[0.0, 0.0, 0.0], [1.6522, 1.6522, 1.6522]], "the atom and its nearest at the start, from its first site": ["Rh -0.039 -0.041 -0.039", "Nb -1.635 -1.634 -1.634", "Nb 1.597 -1.639 1.599", "Nb -1.64 1.597 1.597", "Nb 1.598 1.598 -1.644", "Nb 1.634 -1.644 -1.646", "Nb -1.647 -1.646 1.635", "Nb -1.645 1.632 -1.648", "Nb 3.188 0.099 0.102", "Nb 0.098 3.19 0.099", "Nb 0.098 0.097 3.195", "Nb -0.005 -3.309 -0.008", "Nb -3.308 -0.008 -0.01", "Nb -0.01 -0.009 -3.313", "Nb -3.301 -3.302 -0.012", "Nb -0.014 -3.303 -3.302", "Nb -3.306 -0.015 -3.304"], "the atom and its nearest at the top, from its first site": ["Rh 0.826 0.825 0.825", "Nb 1.61 -1.685 1.61", "Nb 0.042 3.337 0.042", "Nb 3.341 0.045 0.044", "Nb -1.689 1.607 1.608", "Nb 1.608 1.608 -1.693", "Nb 0.044 0.045 3.345", "Nb 1.599 -1.552 -1.552", "Nb -1.553 -1.553 1.599", "Nb 0.053 3.203 3.204", "Nb -1.554 1.597 -1.554", "Nb 3.205 3.205 0.054", "Nb 3.206 0.055 3.206", "Nb -1.578 -1.577 -1.571", "Nb 3.231 3.23 3.224", "Nb 0.02 -3.347 0.018", "Nb 1.633 4.999 1.635", "Nb 0.015 0.016 -3.348", "Nb -3.35 0.016 0.014", "Nb 1.637 1.636 5.001", "Nb 5.003 1.636 1.638"]}, "run_times": ["r²SCAN relaxation of the perfect crystal (1 atoms): 4 s on 8 vCPUs (AMD EPYC).", "r²SCAN relaxations and nudged elastic band in the DFT code (63 atoms): 8,455 s on 16 vCPUs (Intel Xeon Platinum 8488C).", "r²SCAN single points along a jump, with their models in local orbitals, in the DFT code (63 atoms): 1,868 s on 16 vCPUs (Intel Xeon 6975P-C).", "PBEsol stresses of the perfect crystal, for its volume, in the DFT code (1 atoms): 7 s on 8 vCPUs (AMD EPYC).", "PBEsol single points along a jump, with their models in local orbitals, in the DFT code (63 atoms): 1,249 s on 16 vCPUs (Intel Xeon).", "RPBE stresses of the perfect crystal, for its volume, in the DFT code (1 atoms): 7 s on 8 vCPUs (AMD EPYC).", "RPBE single points along a jump, with their models in local orbitals, in the DFT code (63 atoms): 2,164 s on 16 vCPUs (Intel Xeon).", "LAK stresses of the perfect crystal, for its volume, in the DFT code (1 atoms): 10 s on 8 vCPUs (AMD EPYC).", "LAK single points along a jump, with their models in local orbitals, in the DFT code (63 atoms): 1,484 s on 16 vCPUs (AMD EPYC 9755).", "r²SCAN residual resistivity in the DFT code (63 atoms): 265 s on 16 vCPUs (AMD EPYC 9755)."]}